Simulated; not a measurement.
{"formula": "Ca2AlNbO6", "space_group": "P2_1/c", "property": "relaxed structure and ground state", "method": {"name": "PBE0", "program": "dft", "in_general": "The crystal is relaxed with density functional theory in a plane-wave PAW code, using PBE0, a hybrid functional with a quarter of exact exchange, with spin. DFT starts from a learned potential's guess (PET-MAD or PET-OMat) where that lies near the starting structure, and from the starting structure too where the guess goes far. A few collinear magnetic orders are tried wherever a moment survives, and the relaxation keeps the starting symmetry unless such an order lowers it. All this is at 0 K, for perfectly ordered crystals, without zero-point energy, spin–orbit coupling, a Hubbard U or long-range dispersion forces. Here r²SCAN relaxes each crystal first and searches its magnetic orders. PBE0 then relaxes it again on a coarser k-mesh, and its energy is corrected to the usual mesh by the change that r²SCAN shows between the two. In HSE06, where we tested it, that leaves an error of about 2 meV per atom in an insulator, and up to 20 in a metal. Where both functionals give a crystal no moments and a gap of over 0.15 eV, and r²SCAN shows that the coarser mesh displaces its structure, that is corrected in the same way."}, "values": {"volume_Å3_per_atom": 11.02, "density_g_per_cm3": 4.46, "formation_energy_eV_per_atom": -3.123, "band_gap_eV": 5.95, "least_direct_gap_eV": 6.02, "magnetic_order": "none"}, "structure": {"cell": {"a": 5.353, "b": 5.417, "c": 9.286, "beta": 125.09}, "sites": [["Ca", "4e", 0.2418, 0.0352, 0.7491], ["Al", "2a", 0, 0, 0], ["Nb", "2d", 0.5, 0, 0.5], ["O", "4e", 0.1726, 0.2173, 0.4635], ["O", "4e", 0.2458, 0.7102, 0.4629], ["O", "4e", 0.3162, 0.016, 0.2458]], "relaxed_in": "PBE0", "starting_structure": "a calculated one from the Open Quantum Materials Database", "before_relaxation": {"space_group": "P2_1/c", "cell": {"a": 5.363, "b": 5.446, "c": 9.312, "beta": 125.04}, "sites": [["Ca", "4e", 0.2407, 0.04, 0.7487], ["Al", "2a", 0, 0, 0], ["Nb", "2d", 0.5, 0, 0.5], ["O", "4e", 0.1633, 0.2154, 0.4607], ["O", "4e", 0.2447, 0.7045, 0.4599], ["O", "4e", 0.3197, 0.019, 0.2435]]}}, "notes_on_the_results": {"notes": ["Relaxed Ca₂AlNbO₆: space group P2_1/c, 20 atoms in the primitive cell, 11.02 Å³ per atom, 4.46 g/cm³", "Neighbours: Ca has 10 O (8 at 2.36 to 2.67 and 2 at 3.01 to 3.03 Å) [2 more O at 3.20 to 3.21 Å]. Al has 6 O (4 at 1.91 and 2 at 1.92 Å) [AlO₆ octahedron]. Nb has 6 O at 1.97 Å [NbO₆ octahedron]. O1 has 1 Al at 1.92 Å, 1 Nb at 1.97 Å (Al–O–Nb 157°) and 3 Ca (1 at 2.38, 1 at 2.60 and 1 at 2.65 Å). O2 has 1 Al at 1.91 Å, 1 Nb at 1.97 Å (Al–O–Nb 157°) and 3 Ca (1 at 2.38, 1 at 2.59 and 1 at 2.67 Å). O3 has 1 Al at 1.91 Å, 1 Nb at 1.97 Å (Al–O–Nb 157°) and 4 Ca (2 at 2.36 to 2.47 and 2 at 3.01 to 3.03 Å). The shortest Ca–Al distance is 3.15 Å, Ca–Nb 3.16 Å, Ca–Ca 3.75 Å and Al–Nb 3.80 Å.", "Formation energy: −3.123 eV per atom, from fcc Ca (space group Fm-3m), fcc Al (space group Fm-3m), bcc Nb (space group Im-3m) and O₂ molecules.", "Magnetism: no moments.", "r²SCAN had relaxed the crystal to 11.06 Å³ per atom.", "Band gap (PBE0): 5.95 eV, indirect, from a point near k = (0.4, 0.39, −0.4) to Γ. The least direct gap is 6.02 eV, at Γ. On this structure r²SCAN's gap is 4.10 eV, and its least direct gap is 4.15 eV. Here k is in the reciprocal axes of the conventional cell."]}, "run_times": {"this_calculation": ["r²SCAN single point, 2 runs (20 atoms): 6 s (18 k-points) and 41 s (36 k-points, spin-polarised) on 4 vCPUs (Intel Xeon).", "r²SCAN single point, 2 runs (20 atoms, 200 k-points): 5 to 8 s each on 16 vCPUs.", "r²SCAN relaxation (20 atoms, 36 k-points, 6 steps): 9 s on 16 vCPUs (AMD EPYC).", "PBE0 relaxation (20 atoms, 18 k-points, 5 steps): 2.6 min on 16 vCPUs (AMD EPYC).", "r²SCAN single point with band energies (20 atoms, 36 k-points, bands at 97 k-points): 11 s on 16 vCPUs (Intel Xeon).", "r²SCAN single point with band energies (20 atoms, 36 k-points, bands at 26 k-points): 10 s on 4 vCPUs (Intel Xeon).", "PBE0 single point with band energies (20 atoms, 24 k-points, bands at 3 k-points): 2.2 min on 16 vCPUs (Intel Xeon).", "Together these used 89 vCPU-minutes."]}}